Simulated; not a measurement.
{"formula": "Ba2Mg6ZnAl", "space_group": "R-3m", "property": "relaxed structure and formation energy", "method": {"name": "r²SCAN", "program": "dft", "known_error": "On alloys and other crystals with few anions or none in our tests, it missed measured formation enthalpies by 0.05 eV per atom and volumes by 1.5% on average. Its competing phases and elements may have used any of our builds. Put on one zero, their energies agreed within 0.13 meV per atom in nine of ten, but about one magnetic run in fifty ended in another state."}, "notes": ["A learned potential took the relaxation's first steps, and DFT finished it. No distortion of lower symmetry was looked for, except any that an order of spins or orbitals brings, so the crystal may be unstable against one.", "The hull is built from a list of measured and predicted phases of these elements, in the same method. Most of those were relaxed by a learned potential and then loosely by DFT, which in a few left the potential's cell as it was.", "The states at the Fermi level are averaged over about 0.1 eV.", "Our list of phases has no other structure of this formula, so none was compared."], "structure": {"cell": {"a": 7.254, "c": 19.267}, "sites": [["Ba", "6c", 0, 0, 0.2084], ["Mg", "18h", 0.1393, 0.8607, 0.617], ["Zn", "3a", 0, 0, 0], ["Al", "3b", 0, 0, 0.5]], "relaxed_in": "r²SCAN", "before_relaxation": {"source": "a calculated one from the Alexandria database", "space_group": "R-3m", "cell": {"a": 7.292, "c": 19.258}, "sites": [["Ba", "6c", 0, 0, 0.2078], ["Mg", "18h", 0.1392, 0.8608, 0.6165], ["Zn", "3a", 0, 0, 0], ["Al", "3b", 0, 0, 0.5]]}}, "values": {"formation_energy_eV_per_atom": -0.07, "energy_above_hull_meV_per_atom": 71, "cohesive_energy_eV_per_atom": 2.01, "band_gap_eV": 0.0, "states_at_fermi_level_per_eV_per_atom": 0.42, "unenhanced_sommerfeld_coefficient_mJ_per_K2_per_mol_of_atoms": 0.99, "density_g_per_cm3": 2.91, "volume_Å3_per_atom": 29.26, "magnetic_order": "none", "dimensions_of_bonding": 3, "is_polar": false, "nearest_neighbours_Å": {"Mg–Zn": 2.62, "Mg–Al": 2.85, "Ba–Mg": 3.79}, "neighbours": {"Ba": "12 Mg (3 at 3.79, 3 at 3.91 and 6 at 3.92 Å), 1 Zn at 4.02 Å, 3 Al at 4.26 Å and 3 Ba at 4.49 Å", "Mg": "1 Zn at 2.62 Å, 1 Al at 2.85 Å, 4 Mg (2 at 3.03 and 2 at 3.10 Å) and 4 Ba (1 at 3.79, 1 at 3.91 and 2 at 3.92 Å)", "Zn": "6 Mg at 2.62 Å and 2 Ba at 4.02 Å", "Al": "6 Mg at 2.85 Å"}, "lowest_mixture_of_other_formulas": [{"formula": "BaMg9Zn2", "space_group": "I4_1/amd", "share_of_atoms": 0.6, "formation_energy_eV_per_atom": -0.113, "structure_is_from": "Alexandria"}, {"formula": "BaMg2", "space_group": "P6_3/mmc", "share_of_atoms": 0.194, "formation_energy_eV_per_atom": -0.097, "structure_is_from": "the Materials Project"}, {"formula": "Ba4Al5", "space_group": "P6_3/mmc", "share_of_atoms": 0.18, "formation_energy_eV_per_atom": -0.292, "structure_is_from": "the Materials Project"}, {"formula": "Ba6Mg23", "space_group": "Fm-3m", "share_of_atoms": 0.026, "formation_energy_eV_per_atom": -0.084, "structure_is_from": "the Materials Project"}], "energy_above_that_mixture_meV_per_atom": 71}, "notes_on_the_results": {"notes": ["The formation energy is relative to bcc Ba, hcp Mg, hcp Zn and fcc Al.", "No moments survive from a start with parallel spins."]}, "run_times": {"relaxation_and_ground_state": ["The learned potential PET-MAD, first guess at the structure, which DFT may not use (10 atoms): 8 s on 4 vCPUs (Intel Xeon).", "r²SCAN single point, 4 runs (10 atoms): from 6 s (5×5×5 k-mesh, light settings) to 18 s (7×7×7 k-mesh) on 4 vCPUs, summing to 47 s.", "r²SCAN relaxation (10 atoms, 162 k-points, 5 steps): 11 s on 16 vCPUs (Intel Xeon).", "r²SCAN single point with band energies (10 atoms, 196 k-points, bands at 101 k-points): 5 s on 16 vCPUs (AMD EPYC).", "Together these used 7.9 vCPU-minutes."]}}